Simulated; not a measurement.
{"formula": "Sr2UO4", "space_group": "Pbam", "property": "band gap", "method": {"name": "HSE06, without phonons or spin–orbit coupling", "program": "dft", "known_error": "We have no test on such magnets, and in our tests on four magnetic dioxides of actinides HSE06 missed the measured gap by 0.3 eV on average."}, "notes": ["Whether the gap is direct is judged in the zone of the magnetic cell, which is twice as large as the crystal's primitive cell and folds its bands.", "Spin–orbit coupling, which is left out, splits a partly filled f shell, and may change this gap markedly.", "The remaining notes are on the crystal's structure and ground state.", "The ground state's moments on uranium are the spins alone, without the orbital moments that spin–orbit coupling brings. The real moments on uranium, and their order, may be quite different, or they may vanish.", "r²SCAN+U can choose the wrong magnetic order, or give one to a crystal that really has none."], "values": {"band_gap_eV": 2.19, "gap_type": "indirect", "least_direct_gap_eV": 2.28, "band_gap_with_spin_orbit_eV": null, "sizes_of_the_largest_moments_within_atomic_spheres_μB": {"U": 1.62}}, "structure": {"cell": {"a": 6.128, "b": 10.337, "c": 3.636}, "sites": [["Sr", "4g", 0.0633, 0.3212, 0], ["U", "2b", 0, 0, 0.5], ["O", "4g", 0.2274, 0.0449, 0], ["O", "4h", 0.1428, 0.8067, 0.5]], "relaxed_in": "r²SCAN+U (U = 1 eV on uranium)", "starting_structure": "a calculated one from the Alexandria database"}, "ground_state": {"method": "r²SCAN+U", "program": "dft", "energy_above_hull_meV_per_atom": 0, "band_gap_eV": 1.33, "band_gap_with_spin_orbit_eV": 1.18, "magnetic_order": "antiferromagnetic"}, "notes_on_the_results": {"notes": ["HSE06 with spin–orbit coupling isn't set up here for magnets. The change that the coupling makes in r²SCAN+U would leave a gap of 2.04 eV, but what it does to this partly filled shell there needn't hold in HSE06."]}, "run_times": {"this_property": ["HSE06 single point with band energies, 2 runs (28 atoms, 24 k-points, bands at 6 k-points, spin-polarised): 10 to 41 min each on 32 vCPUs.", "PBEsol+U single point, 2 runs (28 atoms, 6 k-points, spin-polarised): 25 to 44 s each on 4 vCPUs (Intel Xeon).", "PBEsol+U search for the lowest filling of the orbitals (28 atoms, 6 k-points, spin-polarised, light settings): 4.8 min on 4 vCPUs (Intel Xeon).", "Together these used 28 vCPU-hours."]}}